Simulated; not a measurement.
{"property": "capture of carriers at a defect's level", "host": "β-Ga₂O₃", "formula": "Ga2O3", "space_group": "C2/m", "defect": "an interstitial C", "symbol": "C_i", "level": "(-1/-2)", "series": ["Capture at the levels of C_i in β-Ga₂O₃", "Capture at the (-1/-2) level of C_i in β-Ga₂O₃, alone and with a neighbouring defect", "Capture at the (-1/-2) level of interstitials in β-Ga₂O₃", "Capture at the (-1/-2) level of interstitial C, in several hosts"], "method": "Every value is calculated by DFT, and not measured, in our plane-wave PAW DFT code. Each is under its method's name: the screened hybrid HSE06; DD-r²SCAN, which is r²SCAN with a share of 1/ε∞ = 0.265 of unscreened exact exchange; the middle-range hybrid HISS; or plain r²SCAN, whose gap is too narrow. The cell has 170 sites, on r²SCAN's lattice, with one mean-value k-point and smooth cutoffs centred on 510 eV (HSE06 and HISS) and 540 eV (DD-r²SCAN and r²SCAN). Each charge's start came from a search of many sites, shapes and spins in r²SCAN and HSE06. HSE06 relaxed those starts. To find two states that a downhill path joins, one charge's structure is then given the other charge and relaxed. Each method relaxed both states at those spins, and followed each along the line through the minima, with closed shells kept unpolarised. Lower electronic states were searched for at both minima's structures, and not at the other points. The points take a looser SCF tolerance than the default, which moved a test's energy by under 0.2 meV. Where the carrier leaves its orbital on the defect, the difference of the two curves is extended as a straight line. Levels have Kumagai and Oba's correction (Phys. Rev. B 89, 195205), and count from that method's own band edges. The ions beyond the cell are added, as a second vibration that a point charge displaces, to the relaxation energies, Huang–Rhys factors, light, barriers and cross-sections. Cross-sections follow Alkauskas, Yan and Van de Walle (Phys. Rev. B 90, 075202), on each method's anharmonic curves. All take HSE06's electron–phonon coupling with the bands within 26 meV of the edge, uncorrected for the cell's charge, and a point charge's Sommerfeld factor at HSE06's harmonic mean mass. That analysis is by our own code. There is no spin–orbit coupling, dispersion term, vibrational entropy or narrowing of the gap by vibrations.", "lab_check": {"result": "This kind missed most of the marks that were set before it was compared with measurements. Only its levels passed. The figures are HSE06's, mostly for Si, Ge and GaN, and no gate oxide or silicon nitride was checked.", "levels": "Passed in HSE06 and DD-r²SCAN, and missed in the other two. 55 of 57 were found, and missed by 0.13 eV on average (10% of the gap), and by up to 0.67. DD-r²SCAN's missed by 0.13, HISS's by 0.18 and r²SCAN's by 0.28. Differences within a host missed by 0.14 eV, which is 90% of their mean size, though those over 0.2 eV had the right sign in 93% of pairs. The only three in oxides (Ga₂O₃ and ZnO) were all about 0.4 eV too shallow (34 to 71% of their depth). HSE06's gaps of GaN and AlN are 8% too narrow, and the other hybrids' 5 to 16% too wide. Oxides' gaps may be further off.", "relaxation_energies": "Missed. 20 were too large by 0.17 eV on average (53% of the measured mean), as an offset and not a factor, and the other hybrids' were larger still. In GaN about 0.07 eV of that comes from how the measured ones are defined. Changes within a host were good to 28%, and those over 0.1 eV had the right sign in 96% of pairs. Ten phonon energies were 37% too low, largely as they leave out the ions beyond the cell.", "light": "Missed. All 16 energies were too low, by 0.45 eV on average (17%; DD-r²SCAN's missed by 12% and HISS's by 11%) and by up to 1.3 in ZnO, though changes over 0.2 eV within a host all had the right sign. Ten widths in GaN were within 11% on average, but their order was unreliable.", "cross_sections": "Missed badly. 30 of 44 got a value. The 16 that release under three times their relaxation energy were off by a median factor of 10, and by up to 10⁵. The other 14 were off by a median factor of about 6,000, and by up to 10¹⁰ or more, nearly all too low, as were all 7 at attractive centres.", "barriers": "Missed. The cross-sections' own had a value for only 11, which missed by 0.02 eV on average, or as much as their size. Of the 16 classical barriers on the curves, 8 were under 0.1 eV, and the rest were 0.12 to 2.3 eV. So a high barrier or a small cross-section here doesn't show that the real capture is slow."}, "known_error": "A random sample, of 69 levels of 25 defects, was repeated in HSE06 in a cell about twice as large, at one k-point. In gaps over 2 eV the levels moved by 0.3% of the gap on average, the relaxation energies by 1.5% of their mean and the barriers by 5% of theirs. In narrower gaps those were 1.3%, 7% and 27%, the last mostly in a few cases. Cross-sections typically moved under twofold, but at worst by over 10⁵ (in Ge). By the later, fuller set of those repeats, about one in nine distances between the minima, and one in seven Huang–Rhys factors, moved by 10% or more. Searching 26 crossings in all coordinates changed their barriers by about 20% of their mean, and lowered 5 by over 0.1 eV. In a small cell, VASP's HSE06 repeated 172 sums of the two relaxation energies to 0.3% of their mean in the wider gaps, and to 0.5% in the narrower. In one more it ended in another electronic state, and was 55% higher. A barrier that rests on an extended curve is rough. Searching 47 defects again, with three times the random moves, found a state that was over 0.1 eV lower at 5 of their 154 stable charges (3%), all in oxides.", "definitions": "Q is the mass-weighted distance along the straight line from the higher charge's minimum (x = 0) to the lower's (x = 1). A charge's relaxation energy is its energy at the other's structure above its own minimum. Its phonon energy is from the cell's curvature along Q about that minimum, and its Huang–Rhys factor counts the phonons in its relaxation. A barrier on the curves is the least classical energy at which the two states meet, with the carrier at its band's edge. Tunnelling or a crossing off the line can make a real activation energy far lower, and a repulsive centre's field adds to it. Marcus's is (released − λ)²/4λ, for the mean relaxation energy λ, where the two are within twofold. A capture is inverted if it releases more than the final charge's relaxation energy. Light's energies are vertical ones, between the level and that band's edge. They're given where they lie in the gap and both charges keep the carrier on the defect, and don't show that it glows. A width is at half height, for a Gaussian. It takes one vibration along the line for all those in the cell, and so is narrower than they would give wherever soft and stiff ones both take part. A cross-section is for direct capture by many phonons alone, into one final structure, and is the coefficient over √(3kT/m), with the density-of-states mass. It leaves out capture through excited or hydrogen-like states, other vibrations, Auger capture and light, so a real one can be far larger. The carrier is taken to be in its band, though many oxides trap holes by themselves. A host's atom between the sites, with an empty site beside it, has sometimes just swung aside by about 1 Å, with its bonds whole. A small v is a vacancy.", "notes_with_values_in_HSE06_unless_they_name_another_method": ["In this host HSE06 traps a hole with no defect, about 0.24 eV from its band's edge. So a defect binds one only by as much as its level is deeper than that."], "band_gap_eV": {"HSE06": 4.21, "DD-r²SCAN": 5.54, "HISS": 5.39, "r²SCAN": 3.02}, "level_above_valence_band_eV": {"HSE06": 3.76, "DD-r²SCAN": 4.54, "HISS": 4.41, "r²SCAN": 2.95}, "distance_between_the_minima_u½Å": {"HSE06": 2.0, "DD-r²SCAN": 2.08, "HISS": 2.14, "r²SCAN": 1.92}, "longest_move_of_an_atom_Å": {"HSE06": 0.13, "DD-r²SCAN": 0.14, "HISS": 0.14, "r²SCAN": 0.12}, "part_of_each_relaxation_energy_from_ions_beyond_the_cell_eV": 0.3, "states": [{"charge": -1, "net_spin_μB": 1, "structure_in_HSE06": "One O lies between the sites, with 1 C at 1.32 Å, 2 Ga at 2.02 to 2.04 Å and 5 O at 2.38 to 2.54 Å. One C lies on a 3-fold site of O, with 1 O at 1.32 Å and 3 Ga at 1.95 to 2.17 Å. Those two atoms are 1.32 Å apart.", "relaxation_energy_eV": {"HSE06": 1.18, "DD-r²SCAN": 1.26, "HISS": 1.31, "r²SCAN": 1.07}, "phonon_energy_meV": {"HSE06": 42, "DD-r²SCAN": 43, "HISS": 42, "r²SCAN": 42}, "Huang_Rhys_factor": {"HSE06": 24.0, "DD-r²SCAN": 26.0, "HISS": 28.0, "r²SCAN": 22.0}}, {"charge": -2, "net_spin_μB": 0, "structure_in_HSE06": "One O lies between the sites, with 1 C at 1.41 Å, 2 Ga at 1.92 Å and 3 O at 2.40 to 2.47 Å. One C lies on a 3-fold site of O, with 1 O at 1.41 Å and 3 Ga at 1.92 to 1.97 Å. Those two atoms are 1.41 Å apart.", "relaxation_energy_eV": {"HSE06": 1.25, "DD-r²SCAN": 1.36, "HISS": 1.43, "r²SCAN": 1.11}, "phonon_energy_meV": {"HSE06": 47, "DD-r²SCAN": 48, "HISS": 48, "r²SCAN": 46}, "Huang_Rhys_factor": {"HSE06": 24.0, "DD-r²SCAN": 26.0, "HISS": 27.0, "r²SCAN": 21.0}}], "electron_capture": {"reaction": "C_i(-1) + e⁻ → C_i(-2)", "centre": "repulsive", "energy_released_eV": {"HSE06": 0.45, "DD-r²SCAN": 1.0, "HISS": 0.98, "r²SCAN": 0.08}, "barrier_on_the_curves_eV": {"HSE06": 0.13, "DD-r²SCAN": 0.02, "HISS": 0.03, "r²SCAN": 0.25}, "Marcus's_barrier_eV": {"HSE06": 0.12, "DD-r²SCAN": 0.02, "HISS": 0.03, "r²SCAN": 0.24}, "absorbed_light_that_frees_the_carrier_eV": {"HSE06": 1.62, "DD-r²SCAN": 2.26, "HISS": 2.29, "r²SCAN": 1.14}, "doubts_on_the_cross_section": "The coupling is that of one of several orbitals of nearly the same energy, so the carrier's own may differ. With the coupling at C_i(-1) instead, HSE06 gives 5e-17 cm².", "direct_multiphonon_cross_section_at_300_K_cm²": {"HSE06": 1.3e-22, "DD-r²SCAN": 6.7e-21, "HISS": 4.8e-21, "r²SCAN": 1.1e-24}, "its_range_among_the_hybrids_in_decades": 1.7, "in_HSE06": {"coupling_eV_per_u½Å": 0.0004, "coupling_taken_at": "C_i(-2)", "Sommerfeld_factor_at_300_K": 0.029, "coefficient_at_300_K_cm³_per_s": 3e-15, "cross_section_cm²": {"150 K": 1.2e-23, "450 K": 5.1e-22}, "its_activation_energy_near_300_K_eV": 0.09}}, "hole_capture": {"reaction": "C_i(-2) + h⁺ → C_i(-1)", "centre": "attractive", "energy_released_eV": {"HSE06": 3.76, "DD-r²SCAN": 4.54, "HISS": 4.41, "r²SCAN": 2.95}, "barrier_rests_on_an_extended_curve_in": "HSE06, DD-r²SCAN, HISS and r²SCAN", "barrier_on_the_curves_eV": {"HSE06": 1.91, "DD-r²SCAN": "over 2.5", "HISS": "over 2.5", "r²SCAN": 1.09}, "Marcus's_barrier_eV": {"HSE06": 1.33, "DD-r²SCAN": 1.99, "HISS": 1.69, "r²SCAN": 0.79}, "emitted_light_eV": {"HSE06": 2.58, "DD-r²SCAN": 3.28, "HISS": 3.1, "r²SCAN": 1.88}, "its_width_at_0_K_eV": {"HSE06": 0.55, "DD-r²SCAN": 0.56, "HISS": 0.57, "r²SCAN": 0.52}, "doubts_on_the_cross_section": "In HSE06 the capture releases over three times its relaxation energy, where one vibration gives far too little, and other routes usually take over. An attractive centre often captures much faster through its hydrogen-like states.", "direct_multiphonon_cross_section_at_300_K_cm²": {"HSE06": "under 1e-24", "DD-r²SCAN": "under 1e-24", "HISS": "under 1e-24", "r²SCAN": 2.3e-21}, "in_HSE06": {"coupling_eV_per_u½Å": 0.022, "coupling_taken_at": "C_i(-1)", "Sommerfeld_factor_at_300_K": 56.0}}, "agreement_between_methods": {"the_level_lies": {"in the gap's upper half": "HSE06, DD-r²SCAN, HISS and r²SCAN"}, "the_lower_barrier_on_the_curves_is": {"the electron's": "HSE06, DD-r²SCAN, HISS and r²SCAN"}, "the_electron's_capture_is": {"not inverted": "HSE06, DD-r²SCAN, HISS and r²SCAN"}, "the_hole's_capture_is": {"inverted": "HSE06, DD-r²SCAN, HISS and r²SCAN"}, "range_of_λ_among_the_hybrids_as_percent_of_its_mean": 12}, "atoms_in_HSE06": {"orbital_that_takes_the_carrier": "By Löwdin's projections at x = 0.5 and one k-point, which can make like atoms differ, it has 36% on C1 (mostly p), 22% on O1 (mostly p) and 11% on Ga5 (mostly s), and 1% on the half of the atoms that is furthest from the defect.", "bonds_and_near_distances_that_change_most_Å_from_-1_to_-2": ["Ga5–C1 2.174 → 1.969", "Ga5–O6 2.056 → 2.186", "Ga4–O1 2.037 → 1.916", "Ga3–O1 2.015 → 1.916", "O1–C1 1.316 → 1.408", "Ga5–O7 2.009 → 2.081"], "columns": "atom | place at x = 0, in Å from the defect's middle | move to x = 1, in Å | moments at x = 0 and 1, in μB | Bader charges likewise", "nearest_atoms": ["O1 | 0.66 -0.05 0.03 | 0.11 -0.01 0.03 | 0.25 0.00 | -1.25 -1.29", "C1 | -0.66 0.05 -0.03 | 0.01 -0.11 0.06 | 0.34 0.00 | -0.28 -0.62", "Ga1 | -1.33 -0.09 -1.85 | 0.04 0.03 0.08 | 0.04 0.00 | 1.75 1.70", "Ga2 | -1.22 1.52 1.19 | 0.04 -0.04 -0.05 | 0.03 0.00 | 1.86 1.82", "Ga3 | 1.97 1.40 0.52 | -0.02 -0.02 -0.02 | 0.01 0.00 | 2.02 2.02", "Ga4 | 1.97 -1.53 0.49 | -0.03 0.04 0.02 | 0.01 0.00 | 2.02 2.02", "Ga5 | -1.22 -1.61 1.25 | 0.03 0.02 -0.11 | 0.12 0.00 | 1.93 1.82", "O4 | 0.70 -1.67 1.92 | 0.03 -0.02 0.06 | 0.02 0.00 | -1.34 -1.35", "O5 | 0.73 1.55 1.96 | 0.01 0.01 0.01 | 0.00 0.00 | -1.34 -1.35", "O6 | -1.35 -0.11 2.65 | 0.00 0.04 0.05 | 0.02 0.00 | -1.35 -1.35", "O7 | -1.38 -3.13 2.56 | 0.00 0.00 -0.03 | 0.00 0.00 | -1.35 -1.35"]}, "curves_in_HSE06": {"columns": "x | Q in u½Å | the cell's energy in eV above its own minimum, of C_i(-1) | of C_i(-2). Brackets mark a point that the curve leaves out, as one charge's electrons are changing their state there or before it, and a dash one that wasn't obtained.", "points": ["-1.83 | -3.66 | 2.115 | –", "-1.30 | -2.60 | 1.380 | –", "-0.84 | -1.68 | 0.594 | (2.469)", "-0.40 | -0.80 | 0.137 | (1.726)", "0.00 | 0.00 | 0.000 | 0.957", "0.25 | 0.50 | 0.054 | 0.554", "0.50 | 1.00 | 0.219 | 0.253", "0.75 | 1.50 | 0.496 | 0.065", "1.00 | 2.00 | 0.880 | 0.000", "1.37 | 2.74 | (1.522) | 0.151", "1.73 | 3.47 | – | 0.615", "2.09 | 4.19 | – | 1.417", "2.45 | 4.91 | – | 2.621"]}, "repeats": {"HSE06_in_80_sites_at_one_k_point": {"level_above_valence_band_eV": 3.78, "distance_u½Å": 1.88, "relaxation_energies_eV": [1.19, 1.28], "barriers_eV": {"electron": 0.14}, "sum_of_that_cell's_own_two_relaxation_energies_at_those_structures_eV": {"HSE06 in our DFT code": 1.71, "HSE06 in VASP 6.6.1, at 600 eV": 1.706, "the RPA on HSE06's orbitals, in our DFT code, for which one k-point is rough, above all in a narrow gap": 1.751}}, "HSE06_in_340_sites_at_one_k_point": {"level_above_valence_band_eV": 3.76, "distance_u½Å": 2.03, "relaxation_energies_eV": [1.17, 1.24], "barriers_eV": {"electron": 0.13}, "cross_sections_at_300_K_cm²": {"electron": 1.8e-20, "hole": "under 1e-24"}}, "electron's_barrier_in_HSE06_by_a_search_in_all_coordinates_eV": "0.13"}, "host_crystal": {"primitive_cell_Å": ["0.0000 3.0398 0.0000", "-1.3888 0.0000 5.6410", "6.1283 -1.5199 0.0022"], "supercell_matrix": [[-2, -2, -1], [-4, 1, 0], [1, -1, -2]], "nearest_image_Å": 12.6, "means_over_directions_in_r²SCAN": {"optical_permittivity": 3.78, "static_permittivity": 11.0, "mean_longitudinal_optical_phonon_meV": 80}, "masses_of_one_band_and_valley_in_HSE06": {"electron": {"density_of_states": 0.27, "harmonic_mean": 0.27}, "hole": {"density_of_states": 3.7, "harmonic_mean": 3.6}}}, "run_times": ["HSE06 relaxation and search for lower electronic states in our DFT code, 3 runs (171 atoms): 24 to 32 s each on one H200.", "HSE06 in our DFT code: both charges' relaxations, the points of both curves, and the searches for lower electronic states, 3 runs (81 to 341 atoms): 111 to 657 s each on one H200.", "HSE06 relaxation of the perfect supercell, and band edges in the primitive cell, in our DFT code, 3 runs (80 to 340 atoms): 13 to 27 s each on one H200.", "HSE06 electron–phonon couplings with the band edges in our DFT code, 2 runs (171 to 341 atoms): 157 to 832 s each on one H200.", "DD-r²SCAN in our DFT code: both charges' relaxations, the points of both curves, and the searches for lower electronic states (171 atoms): 297 s on one H200.", "DD-r²SCAN relaxation of the perfect supercell, and band edges in the primitive cell, in our DFT code (170 atoms): 17 s on one H200.", "HISS in our DFT code: both charges' relaxations, the points of both curves, and the searches for lower electronic states (171 atoms): 298 s on one H200.", "HISS relaxation of the perfect supercell, and band edges in the primitive cell, in our DFT code (170 atoms): 51 s on one H200.", "r²SCAN in our DFT code: both charges' relaxations, the points of both curves, and the searches for lower electronic states (171 atoms): 1,022 s on 32 vCPUs (Intel Xeon).", "r²SCAN relaxation of the perfect supercell, and band edges in the primitive cell, in our DFT code (170 atoms): 20 s on 32 vCPUs (AMD EPYC).", "HSE06 search for the two states' crossing in all coordinates, in our DFT code (171 atoms): 290 s on one H200.", "two points in the RPA on HSE06's orbitals in our DFT code, in the small cell, 2 runs (81 atoms): 117 to 183 s each on one H200."]}